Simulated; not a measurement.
{"film": "TaN", "face": "ε-TaN(10-11)", "precursor": "TaCp(CO)4", "co_reactants": ["NH3"], "abbreviations": {"CpH": "cyclopentadiene, C5H6", "Cp": "cyclopentadienyl, C5H5"}, "about": "A calculated cycle of thermal atomic layer deposition (ALD), in growth on one face of the film itself, so it says nothing of nucleation on another material. Its values are calculated, and use a measurement only where they say so. The precursor and the process may never have been tried, and volatility wasn't calculated. * marks an adsorbed species, (g) a gas and (s) a solid. Formulas show which atoms are joined, and no multiple bonds.", "caveat": "In rev-vdW-DF2's tests of this slab with Cl, CO and an adatom, a finer k-mesh than the energies' moved an energy of adsorption by up to 0.02 eV (0.7%), a wider cell (where the site was the same) by 0.006 eV (0.3%), and more held layers by 0.03 eV (1.1%), where the percentages are of those energies' mean size. Vibrations are taken on a rigid slab, so by the reduced mass the stretch of a bond to one of its N, other than H's, can be a quarter or more too low. The film is taken to be this form of the crystal, though it may grow in another, or be amorphous.", "series": ["Thermal ALD on ε-TaN(10-11) with NH3, in which the metal's precursor changes", "Thermal ALD on ε-TaN(10-11) from TaCp(CO)4, in which the co-reactant changes", "Thermal ALD from TaCp(CO)4 and NH3, in which the film or its face changes"], "conditions": "TaCp(CO)4 at 10 Pa for 2 s, then NH3 at 100 Pa for 10 s, each followed by 5 s in vacuum.", "method": {"slab": "The slab was cut from the crystal at rev-vdW-DF2's lattice (a = 5.210, c = 2.913 Å), and is 9.2 Å thick, with its lowest 58% of atoms held and N outermost. In rev-vdW-DF2 it had the lowest surface energy of 12 endings with the film's own formula, of 4 low-index faces that aren't polar, each in its smallest cell.", "dft": "Plane-wave PAW DFT in our DFT code. Each adsorbed fragment and each step was calculated alone on a slab about 11 to 14 Å wide. Learned potentials proposed poses and paths, and rev-vdW-DF2 gave the structures and the adsorbates' harmonic vibrations. r²SCAN+rVV10, optB88-vdW and RPBE are single points on those. optB88-vdW is close kin to rev-vdW-DF2, so their agreement shows little. RPBE has no dispersion, and can leave a molecule unbound on those structures, which acts as a false barrier to its landing, so its kinetics means little for bulky precursors.", "network": "The steps were listed by rule: the loss of each ligand, the scissions of small fragments, chosen transfers of H and of ligands, and the ways to volatile products. A step outside that list may be faster. A metal complex or silane that any of our cycles doses is taken only in the pose in which it lands, even where a step makes it on the face. Some have a form that is lower by 0.2 to about 2 eV, so such a step can be far too slow. A larger ligand breaks down only by the one or two routes that a rough search with the learned potential PET-MAD found easiest, and takes H in one order. That choice matters: for one Ru precursor, adding other cycles' carbon fragments cut the growth 7 to 600 times, and the precursor's own deposition thousands of times. On a nitride the metal can also take one NH3, or a fragment of it, which may have fewer H as ligands leave. It keeps that while its other ligands leave in one assumed order. The metal and its N then join a nitride as at a kink, bare or with one adsorbed O, or in the further run with one halogen, and nitrides can grow in every run. No N bridges two adsorbed metal atoms, and the slab's own N can be bonded to, but leaves only by way of the solid. An amine or a hydrazine gives the metal N only by breaking on the face. For crowding, species with only N, H and the metal count as a co-reactant's, whichever reactant brought their N.", "rates": "Harmonic transition-state theory, on the adsorbates' own modes less a saddle's lowest, with those under 50 cm⁻¹ raised to that, and ideal gases with their full entropy. There's no tunnelling, and equivalent paths count once. Diffusion and a molecule's landing in its adsorbed state are assumed to have no barrier. An atom joins or leaves a solid, with no barrier, as a bare adatom. On a flat face a lone one usually lies well above the solid, so the last ligand may leave more easily at a real step or island. A metal atom can also do so with one of the face's O, as at a kink, and in a further run with one halogen. Either can give etching, which may or may not be real. Where DFT's layers of a compound film's own elements, or of Al or Zn, gather into islands, atoms also pass straight between those and the solids, which can speed etching as well as growth, though a step's values are a lone adatom's. Other atoms first have to leave theirs.", "simulation": "Our own mean-field rate equations, with 15 sites a nm² and nothing fitted to measurements, ran from the clean face for up to 100 cycles. Residues can go on building up for thousands, so even a growth that isn't marked as still changing may later fall, or stop. By-products never return, one with a metal, Si or B but no C or H leaves no faster than its vapour pressure in that functional allows (where it isn't also a reactant, and the calculated solids and 100 Pa of O2 can make it up; RPBE's is often many powers of ten above the others', and can give false etching), and the face keeps its structure. In a cycle, residues stay on top and block the face, and a solid that their chemical potentials favour is only noted. The precursor was also run by itself, on the steps that all its cycles on this face share, and once more with its metal's carbides, nitrides, oxides and phosphides free to grow and one atomic layer of the film within reach. Any carbon of its own can also become graphite, with no barrier, in a third such run, and in no other. In those three its own O, and its N except on a nitride, are crowded as its other fragments are. No other solid has a surface of its own, so the model can miss the growth of an oxide that ends a real window. The cycles ended sooner only where they repeated exactly, or were very slow to integrate. Any others are marked as still changing if their deposit varied by over 5% plus 0.005 atoms a nm² in the last 30, unless they swing. A swing's mean can depend on the time steps. The metal and each calculated compound of the film's two elements can grow, with no barrier to nucleation or to mixing, though a bare metal atom reaches a compound only through its pure solid, and one atomic layer of the earlier film can react in each cycle, or in the whole of a reactant's run by itself. Many windows rest on that depth. Bare foreign adatoms that are under 1e-20 a site name no solid, unless the face also holds islands of them, or bare carbon chains.", "crowding": "A fragment's binding weakens as in DFT's layers of it, or of one with the same two or more atoms other than H, and steeply beyond the densest, which a small cell can make too sharp for a large ligand. Any other, and NH3, is raised by the layer's spreading pressure times its van der Waals footprint, and if it's volatile by at most its binding. Any attraction in DFT's layers is left out, unless single atoms gather into islands. A gas with a calculated vapour pressure counts as volatile above 1e-4 Pa, a sharp switch that can itself start or stop the growth. Only this cycle's own layers lend their curves, so another cycle on this face may crowd the same fragment differently. A molecule that may lie on top of the layer takes almost no room, so one that evaporates slowly can pile up past a layer. A metal complex's saddle is raised as its reactants are, and any other by the mean of its two sides. There are no hydrogen bonds between unlike species, so NH3 and H2O are hindered too much. In 5678 of our rev-vdW-DF2 calculations of a fragment or a saddle in a layer of another, made after this rule was chosen, the mean rise was 0.52 eV, and 0.80 eV by this rule, whose mean error was 0.50 eV (77% of the rises' mean size). 40% of those layers were of O, CO, Cl or F, and 75% on pure metals. A full layer can jam, since a step's products need their whole size in it, which can give a false lack of growth. Growth can be very sensitive to those sizes: making one residue 7% smaller cut one cycle's a hundredfold, and giving fragments that differ only in H their own sizes, in place of one, moved some onsets by over 200 K, in several functionals alike. The model also assumes that H crowds only H, that bare metal atoms crowd only each other, that a co-reactant's own O, N, halogen, Si, B, Al or Zn species crowd only each other (but for O beside a halide or oxide precursor), and that all the rest crowd each other. In DFT's layers those groups do crowd each other. The assumption stands in for a real layer's defects and for reactions on top of it, so the groups' amounts can add up to more than a real face holds. One further run has a single group. Where a layer was calculated in two cells, and its lone fragment binds more strongly in the wider one than in the narrower, that gain is left out, as is any smaller repulsion."}, "checks_against_measurements": ["This model missed our pass mark against published processes (70% of each outcome right, and temperatures within 50 K, better than guessing their median and 75% in order). So did an earlier version, whose cases guided its changes. It ran at its own doses, on flat faces, and is fitted to no case, but wasn't built blind to any. Growth counted, self-limited or not, at any temperature that the paper tried, unless one foreign solid stayed favoured. The figures are rev-vdW-DF2's. Its new cases are too few for a pass. Of 6 processes that grew the metal, it grew it in 3, but all of those are just old cases with one more dose. In 6 that grew an oxide or a nitride, it grew no metal, but nothing else either. For 7 precursors, its temperatures of decomposition were a mean 219 K from the published ones (42% of the absolute temperature; +162 K with its sign), or 120 K (23%; +40 K) if their carbon can become graphite, against 85 K for guessing their median. Many of the published ones are only upper bounds, and one is disputed. On the old cases, which are no test of the changes, it grew the metal in 19 of the 24 that did (RPBE in 4, and rev-vdW-DF2 in 2 if every adsorbate crowds every other), and wrongly in 3 of the 11 that didn't. It was off by 78 K (16%; +58 K) in 18 lowest reported temperatures of growth, against 47 K for guessing, and by 267 K (50%; +255 K) in 8 of decomposition, or 126 K (24%; +37 K) with graphite, against 86 K. Temperatures outside 50 to 650 °C count as those ends, and without graphite 9 of the 15 precursors didn't decompose below 650 °C. Most of the processes that grew the metal burn the ligands of Ru, Rh or Ir, and none confirms the model's growth from a chloride, or of a silicide or an aluminide.", "The model also missed our pass mark on published processes for Co, Cu, Ni, Pt, W and four nitrides, with no silicide or aluminide among them. They were listed beforehand, but the model was then changed after runs on closely related cycles, and a few weren't calculated. In rev-vdW-DF2 it grew the metal in 13 of 15 that did (7 if every adsorbate crowds every other, and 4 in RPBE), though two of those were only a Cu precursor's own decomposition. The count stayed at 13 until more of nitrogen's steps were added, which made it 14, but that came after these results had been seen, so the gain is no test. It grew the metal in just 2 of 12 more that had been set aside as poorer tests. It grew a conducting nitride in 2 of 10 that did, and only from 450 °C. Of 28 that gave an oxide, another nitride or nothing, it wrongly grew the conductor in 11 (4 with that crowding), and nothing in 14. With O₂ or O₃ as the only co-reactant, all 12 processes of Co, Cu, Ni and W really gave oxides, but it gave the metal in 7. It was off by a mean 122 K (23% of the absolute temperature; +89 K with its sign) in 11 lowest reported temperatures of growth, most of all on the nitrides, against 79 K for guessing their median. In 11 temperatures of decomposition, many only bounds and none on Cu or Ni, it was off by 264 K (51%; +264 K), or 135 K (26%; +84 K) with graphite, against 66 K. Those figures count as 650 °C the 2 that didn't grow below that, and the 7 that didn't decompose (1 with graphite).", "Against the tabulated enthalpies of 26 whole reactions of 12 precursors (halides, carbonyls and RuO₄), for each molecule of precursor, the mean absolute error was 1.57 eV (47% of the mean size) in rev-vdW-DF2, 1.59 (47%) in r²SCAN+rVV10, 1.94 (57%) in optB88-vdW and 1.76 (52%) in RPBE. Every one was too far uphill in every method, so the methods' spread doesn't show this error. VASP repeated three of them in all but RPBE, and was a further 0.05 to 0.36 eV uphill (2% to 13% of the error). In rev-vdW-DF2, 93 differences between them of over 0.3 eV (5.1 on average) were 15% off, and 95% had the right sign. So rev-vdW-DF2 missed our pass mark (0.5 eV and 15%). For 3 that burn two precursors' ligands, the mean absolute error was 5.53 eV (8.9% of the mean size) in rev-vdW-DF2, 4.46 (7.1%) in r²SCAN+rVV10, 5.67 (9.1%) in optB88-vdW and 4.88 (7.8%) in RPBE. So rev-vdW-DF2 missed our pass mark (the same).", "Against 15 barriers of small molecules on Ru, Rh, Ir and NiAl, derived from measurements (three are those of functionals that match molecular beams, one of them RPBE), the mean absolute error was 0.41 eV (46% of the mean size) in rev-vdW-DF2, 0.50 (55%) in r²SCAN+rVV10, 0.35 (39%) in optB88-vdW and 0.16 (18%) in RPBE. On average rev-vdW-DF2 put the 7 from the gas 0.56 eV (77%) too low, the 5 splittings on the surface 0.29 eV (31%) too low and the 3 recombinations 0.28 eV (22%) too high. In rev-vdW-DF2, 29 differences between them of over 0.2 eV (0.87 on average) were 58% off, and 86% had the right sign. So rev-vdW-DF2 missed our pass mark (0.2 eV and 25%, with differences under 50% off and 85% right in sign). RPBE met it. Trends between faces are barely tested. No measured case had a halogen, a precursor or a large ligand, or was on Mo or a silicide.", "Against 9 binding energies of H, O and small molecules on Ru, Rh and Ir, derived from measurements, the mean absolute error was 0.33 eV (29% of the mean size) in rev-vdW-DF2, 0.49 (43%) in r²SCAN+rVV10, 0.33 (29%) in optB88-vdW and 0.29 (25%) in RPBE. In rev-vdW-DF2, all of them were too strong. RPBE's error is mostly that of NH₃ and two alkanes, which it binds too weakly or not at all. In rev-vdW-DF2, 7 differences between them of over 0.2 eV (0.61 on average) were 25% off, and 100% had the right sign. So rev-vdW-DF2 missed our pass mark (0.2 eV and 25%, with differences under 50% off and 85% right in sign). Trends between faces are barely tested. No measured case had a halogen, a precursor or a large ligand, or was on Mo or a compound."], "this_network": {"fragments": 96, "steps": {"with a saddle": 156, "with no saddle on their lowest proposed path": 4, "with an estimated top": 4, "dropped, since a fragment of theirs falls apart by itself": 2}, "layers": 19}, "how_steps_are_given": "Each functional's list is the reaction energy and the barrier (electronic, in eV), and log10 of the rate constant per second at 200, 300 and 400 °C. All are for the bare face, and count from reactants that lie apart, so crowding changes them. A rate is the constant times each reactant's coverage, and a landing's is for one site at its dose's pressure. The bonds and the prefactor are rev-vdW-DF2's, and the prefactor goes with the electronic barrier at 300 °C. The lists of fastest steps rank only scissions, chosen transfers and desorption, and not additions or most other reverse steps, which may be faster.", "cycle": {"simulation": "rev-vdW-DF2's at 500 °C", "outcome": "self-limited growth, with solid C favoured; a dose converts or removes nearly all of the main solid within reach, so the amounts may depend on that assumed depth", "its last cycle's balance for each Ta atom, to two figures, without traces but with side reactions, which an endless supply of gas can make huge": "TaCp(CO)4(g) + 1.1e+06 NH3(g) → 0.008 Ta5N6(s) + 0.95 TaN(s) + 0.24 CpH(g) + 0.76 CH3CCH(g) + 0.76 C2H2(g) + 4 CO(g) + 1.6e+06 H2(g) + 540000 N2(g)", "route": "One closed route along that cycle's net flows, for one unit of TaN. Others run beside it, so its net reaction needn't be the balance.", "net": {"reaction": "TaCp(CO)4(g) + NH3(g) → TaN(s) + CH3CCH(g) + C2H2(g) + 4 CO(g) + H2(g)", "electronic energy, and free energy at 200, 300 and 400 °C with each gas at 1 bar, in eV": {"rev-vdW-DF2": [5.58, 1.48, 0.75, 0.03], "r²SCAN+rVV10": [5.83, 1.74, 1.01, 0.28], "optB88-vdW": [5.32, 1.23, 0.5], "RPBE": [5.21, 1.12, 0.39, -0.34]}}, "doses": [{"dose": "TaCp(CO)4", "sum": "TaCp(CO)4(g) → Ta(cyclo[CCHCHCHCH])* + 4 CO(g) + 1/2 H2(g)", "steps": [{"step": "TaCp(CO)4(g) → TaCp(CO)4*", "rev-vdW-DF2": [-3.77, 0.0, 3.6, 3.6, 3.6], "r²SCAN+rVV10": [-4.39, 0.0, 3.6, 3.6, 3.6], "optB88-vdW": [-3.9, 0.0, 3.6, 3.6, 3.6], "RPBE": [-1.18, 0.0, 3.6, 3.6, 3.6]}, {"step": "TaCp(CO)4* → TaCp(CO)3* + CO*", "rev-vdW-DF2": [-2.38, 0.51, 8.3, 9.3, 10.0], "r²SCAN+rVV10": [-2.57, 0.6, 7.4, 8.6, 9.4], "optB88-vdW": [-2.19, 0.46, 8.8, 9.8, 10.4], "RPBE": [-1.7, 0.33, 10.3, 11.0, 11.4], "bonds_at_the_saddle": "Ta–C 2.82 Å", "log10_prefactor": 13.8}, {"step": "TaCp(CO)3* → TaCp(CO)2* + CO*", "rev-vdW-DF2": [-0.35, 10.4, 10.9, 11.3], "r²SCAN+rVV10": [-0.3, 0.37, 8.9, 9.6, 10.2], "optB88-vdW": [-0.37, 0.24, 10.4, 10.9, 11.2], "RPBE": [-0.55, 0.11, 11.7, 11.9, 12.1], "bonds_at_the_saddle": "Ta–C 3.56 Å", "log10_prefactor": 12.9}, {"step": "TaCp(CO)2* → TaCp(CO)* + CO*", "rev-vdW-DF2": [-0.47, 0.04, 12.3, 12.4, 12.4], "r²SCAN+rVV10": [-0.52, 0.07, 12.0, 12.1, 12.2], "optB88-vdW": [-0.46, 0.04, 12.4, 12.4, 12.5], "RPBE": [-0.33, 0.0, 12.9, 12.9, 12.9], "bonds_at_the_saddle": "Ta–C 2.68 Å", "log10_prefactor": 12.8}, {"step": "CO* → CO(g)", "times": "4", "rev-vdW-DF2": [1.96, 1.96, -3.5, 0.1, 2.5], "r²SCAN+rVV10": [2.15, 2.15, -5.5, -1.6, 1.1], "optB88-vdW": [1.94, 1.94, -3.2, 0.3, 2.7], "RPBE": [1.22, 1.22, 4.4, 6.6, 8.1], "log10_prefactor": 17.3}, {"step": "TaCpN(CO)* → TaCpN* + CO*", "rev-vdW-DF2": [0.02, 0.59, 6.9, 7.9, 8.7], "r²SCAN+rVV10": [0.11, 0.68, 5.9, 7.2, 8.0], "optB88-vdW": [0.07, 0.56, 7.2, 8.2, 8.9], "RPBE": [0.26, 0.6, 6.7, 7.8, 8.6], "bonds_at_the_saddle": "Ta–C 3.38 Å", "log10_prefactor": 13.1}, {"step": "TaCpN* → Ta(Cp)* + N*", "rev-vdW-DF2": [0.71, 1.06, 1.7, 3.6, 5.0], "r²SCAN+rVV10": [0.7, 1.09, 1.4, 3.4, 4.8], "optB88-vdW": [0.66, 1.0, 2.4, 4.2, 5.5], "RPBE": [0.54, 0.93, 3.1, 4.8, 6.0], "bonds_at_the_saddle": "Ta–N 3.50 Å", "log10_prefactor": 13.0}, {"step": "TaCp(CO)* + N* → TaCpN(CO)*", "note": "Its lowest proposed path had no saddle. Any further barrier is the height of a pose on that path over the lowest one.", "rev-vdW-DF2": [0.34, 0.34, 9.3, 10.1, 10.6], "r²SCAN+rVV10": [0.33, 0.33, 9.5, 10.2, 10.7], "optB88-vdW": [0.36, 0.36, 9.1, 9.9, 10.5], "RPBE": [0.33, 0.33, 8.9, 9.5, 9.8], "log10_prefactor": 13.1}, {"step": "Ta(Cp)* → Ta(cyclo[CCHCHCHCH])* + H*", "rev-vdW-DF2": [-0.44, 0.62, 7.0, 8.0, 8.7], "r²SCAN+rVV10": [-0.5, 0.66, 6.6, 7.7, 8.4], "optB88-vdW": [-0.4, 0.68, 6.4, 7.5, 8.3], "RPBE": [-0.2, 0.75, 5.7, 6.9, 7.7], "bonds_at_the_saddle": "C–H 1.51 Å", "log10_prefactor": 13.5}, {"step": "2 H* → H2(g)", "times": "1/2", "note": "No minimum was found for H2*, whose pieces stand for it.", "rev-vdW-DF2": [1.92, 1.92, -4.5, -1.0, 1.4], "r²SCAN+rVV10": [2.09, 2.09, -6.3, -2.5, 0.2], "optB88-vdW": [1.9, 1.9, -4.3, -0.9, 1.6], "RPBE": [1.61, 1.61, -1.2, 1.7, 3.8], "log10_prefactor": 15.9}]}, {"dose": "NH3", "sum": "Ta(cyclo[CCHCHCHCH])* + NH3(g) → TaN(s) + CH3CCH(g) + C2H2(g) + 1/2 H2(g)", "steps": [{"step": "Ta(cyclo[CCHCHCHCH])* → Ta* + cyclo[CCHCHCHCH]*", "rev-vdW-DF2": [0.98, 2.51, -12.8, -8.2, -4.9], "r²SCAN+rVV10": [1.06, 2.64, -14.2, -9.4, -5.9], "optB88-vdW": [0.93, 2.4, -11.6, -7.2, -4.1], "RPBE": [1.26, 2.61, -13.9, -9.1, -5.7], "bonds_at_the_saddle": "Ta–C 3.62 Å", "log10_prefactor": 13.9}, {"step": "cyclo[CCHCHCHCH]* → cyclo[CCHCCHCH]* + H*", "rev-vdW-DF2": [0.22, 1.66, -2.9, -0.2, 1.7], "r²SCAN+rVV10": [1.83, -4.7, -1.6, 0.5], "optB88-vdW": [0.24, 1.8, -4.3, -1.4, 0.8], "RPBE": [0.44, 1.89, -5.4, -2.2, 0.0], "bonds_at_the_saddle": "C–H 1.76 Å", "log10_prefactor": 14.4}, {"step": "cyclo[CCHCCHCH]* → CHCCHCHC*", "rev-vdW-DF2": [-0.22, 1.17, 1.7, 3.8, 5.3], "r²SCAN+rVV10": [-0.28, 1.26, 0.8, 3.0, 4.6], "optB88-vdW": [-0.3, 1.1, 2.4, 4.4, 5.8], "RPBE": [-0.4, 1.12, 2.2, 4.2, 5.6], "bonds_at_the_saddle": "C–C 2.26 Å", "log10_prefactor": 14.1}, {"step": "CHCCHCHC* → CHCCH* + CHC*", "rev-vdW-DF2": [-0.33, 1.01, 3.8, 5.6, 6.8], "r²SCAN+rVV10": [-0.35, 1.05, 3.4, 5.3, 6.6], "optB88-vdW": [1.03, 3.6, 5.4, 6.7], "RPBE": [-0.15, 1.11, 2.8, 4.8, 6.2], "bonds_at_the_saddle": "C–C 1.98 Å", "log10_prefactor": 14.5}, {"step": "NH3(g) → NH3*", "rev-vdW-DF2": [-1.69, 0.0, 5.3, 5.2, 5.2], "r²SCAN+rVV10": [-1.84, 0.0, 5.3, 5.2, 5.2], "optB88-vdW": [-1.72, 0.0, 5.3, 5.2, 5.2], "RPBE": [-1.22, 0.0, 5.3, 5.2, 5.2]}, {"step": "NH3* → NH2* + H*", "rev-vdW-DF2": [-1.23, 0.82, 5.1, 6.3, 7.1], "r²SCAN+rVV10": [-1.3, 0.83, 4.9, 6.1, 7.0], "optB88-vdW": [-1.26, 0.85, 4.7, 6.0, 6.9], "RPBE": [-1.04, 0.94, 3.7, 5.2, 6.2], "bonds_at_the_saddle": "N–H 1.40 Å", "log10_prefactor": 13.4}, {"step": "NH2* → NH* + H*", "rev-vdW-DF2": [-0.64, 1.0, 4.3, 5.8, 6.9], "r²SCAN+rVV10": [-0.66, 1.03, 3.9, 5.5, 6.7], "optB88-vdW": [-0.66, 1.06, 3.6, 5.3, 6.5], "RPBE": [-0.55, 1.1, 3.2, 4.9, 6.2], "bonds_at_the_saddle": "N–H 1.44 Å", "log10_prefactor": 14.6}, {"step": "NH* → H* + N*", "rev-vdW-DF2": [-0.04, 1.58, -2.6, 0.1, 2.0], "r²SCAN+rVV10": [-0.03, 1.64, -3.1, -0.3, 1.6], "optB88-vdW": [-0.07, 1.62, -3.0, -0.2, 1.8], "RPBE": [-0.02, 1.62, -2.9, -0.2, 1.8], "bonds_at_the_saddle": "N–H 1.46 Å", "log10_prefactor": 14.1}, {"step": "CHCCH* + H* → CH2CCH*", "rev-vdW-DF2": [-0.19, 1.51, -1.5, 1.2, 3.2], "r²SCAN+rVV10": [-0.3, 1.49, -1.2, 1.5, 3.3], "optB88-vdW": [-0.27, 1.47, -1.0, 1.7, 3.5], "RPBE": [-0.26, 1.47, -1.0, 1.7, 3.5], "bonds_at_the_saddle": "C–H 1.61 Å", "log10_prefactor": 14.6}, {"step": "CH2CCH* + H* → CH3CCH*", "rev-vdW-DF2": [0.82, 1.3, -0.1, 2.3, 4.0], "r²SCAN+rVV10": [0.88, 1.35, -0.6, 1.9, 3.6], "optB88-vdW": [0.83, 1.32, -0.2, 2.2, 3.9], "RPBE": [0.74, 1.23, 0.7, 2.9, 4.5], "bonds_at_the_saddle": "C–H 1.61 Å", "log10_prefactor": 13.8}, {"step": "CH3CCH* → CH3CCH(g)", "rev-vdW-DF2": [3.53, 3.53, -19.3, -12.8, -8.3], "r²SCAN+rVV10": [3.88, 3.88, -23.0, -15.9, -10.9], "optB88-vdW": [3.49, 3.49, -18.9, -12.5, -8.0], "RPBE": [2.45, 2.45, -7.9, -3.4, -0.3], "log10_prefactor": 18.2}, {"step": "CHC* + H* → C2H2*", "rev-vdW-DF2": [-0.04, 1.26, 0.5, 2.8, 4.4], "r²SCAN+rVV10": [-0.06, 1.35, -0.5, 2.0, 3.7], "optB88-vdW": [-0.06, 1.23, 0.8, 3.0, 4.6], "RPBE": [-0.17, 1.25, 0.6, 2.9, 4.5], "bonds_at_the_saddle": "C–H 1.88 Å", "log10_prefactor": 13.8}, {"step": "C2H2* → C2H2(g)", "rev-vdW-DF2": [3.64, 3.64, -21.1, -14.5, -9.8], "r²SCAN+rVV10": [3.97, 3.97, -24.6, -17.4, -12.3], "optB88-vdW": [3.6, 3.6, -20.7, -14.1, -9.5], "RPBE": [2.92, 2.92, -13.5, -8.1, -4.4], "log10_prefactor": 17.5}, {"step": "2 H* → H2(g)", "times": "1/2", "values": "as above"}, {"step": "Ta* → Ta(s)", "reaction_energy_eV": {"rev-vdW-DF2": -1.59, "r²SCAN+rVV10": -1.78, "optB88-vdW": -1.56, "RPBE": -1.72}}, {"step": "3/5 Ta(s) + N* → 1/5 Ta3N5(s)", "times": "5/3", "reaction_energy_eV": {"rev-vdW-DF2": -0.31, "r²SCAN+rVV10": -0.41, "optB88-vdW": -0.35, "RPBE": -0.19}}, {"step": "1/2 Ta3N5(s) → 3/2 TaN(s) + N*", "times": "2/3", "reaction_energy_eV": {"rev-vdW-DF2": -0.84, "r²SCAN+rVV10": -0.72, "optB88-vdW": -0.7, "RPBE": -0.65}}]}]}, "competing_reactions": {"fastest_steps_of_each_reactant_and_ligand": {"TaCp(CO)4*": [{"step": "TaCp(CO)4* → Ta(CO)4* + (Cp)*", "rev-vdW-DF2": [-2.02, 0.31, 9.7, 10.3, 10.8], "r²SCAN+rVV10": [-2.11, 0.34, 9.4, 10.1, 10.5], "optB88-vdW": [-1.85, 0.33, 9.6, 10.2, 10.7], "RPBE": [-1.65, 0.39, 8.9, 9.7, 10.2], "bonds_at_the_saddle": "Ta–C 2.78 Å", "log10_prefactor": 13.1}, {"step": "TaCp(CO)4* → TaCp(CO)3* + CO*", "values": "as above"}, {"step": "TaCp(CO)4* → Ta(cyclo[CCHCHCHCH])(CO)4* + H*", "rev-vdW-DF2": [-1.45, 0.65, 7.4, 8.5, 9.2], "r²SCAN+rVV10": [-1.47, 0.75, 6.3, 7.6, 8.5], "optB88-vdW": [-1.33, 0.71, 6.7, 7.9, 8.8], "RPBE": [-1.0, 0.52, 8.8, 9.6, 10.2], "bonds_at_the_saddle": "C–H 1.40 Å", "log10_prefactor": 14.2}, {"step": "TaCp(CO)4* → TaCp(CO)4(g)", "rev-vdW-DF2": [3.77, 3.77, -20.4, -13.4, -8.4], "r²SCAN+rVV10": [4.39, 4.39, -27.1, -18.9, -13.1], "optB88-vdW": [3.9, 3.9, -21.9, -14.6, -9.5], "RPBE": [1.18, 1.18, 7.1, 9.3, 10.9], "log10_prefactor": 19.7}], "NH3*": [{"step": "NH3* + N* → NH2* + NH*", "rev-vdW-DF2": [-1.19, 0.25, 10.9, 11.1, 11.2], "r²SCAN+rVV10": [-1.27, 0.26, 10.7, 11.0, 11.1], "optB88-vdW": [-1.19, 0.29, 10.4, 10.7, 10.9], "RPBE": [-1.02, 0.39, 9.4, 9.8, 10.2], "bonds_at_the_saddle": "N–H 1.34 Å, N–H 1.34 Å", "log10_prefactor": 13.2}, {"step": "NH3* + NH* → 2 NH2*", "rev-vdW-DF2": [-0.59, 0.72, 5.4, 6.5, 7.2], "r²SCAN+rVV10": [-0.64, 0.74, 5.2, 6.3, 7.1], "optB88-vdW": [-0.6, 0.77, 4.8, 6.0, 6.9], "RPBE": [-0.49, 0.88, 3.7, 5.1, 6.1], "bonds_at_the_saddle": "N–H 1.34 Å, H–N 1.35 Å", "log10_prefactor": 12.8}, {"step": "NH3* → NH2* + H*", "values": "as above"}, {"step": "NH3* → NH3(g)", "rev-vdW-DF2": [1.69, 1.69, -1.3, 1.6, 3.6], "r²SCAN+rVV10": [1.84, 1.84, -3.0, 0.2, 2.5], "optB88-vdW": [1.72, 1.72, -1.6, 1.3, 3.4], "RPBE": [1.22, 1.22, 3.7, 5.7, 7.1], "log10_prefactor": 16.4}], "(Cp)*": [{"step": "(Cp)* → cyclo[CCHCHCHCH]* + H*", "rev-vdW-DF2": [-0.78, 0.79, 6.0, 7.3, 8.2], "r²SCAN+rVV10": [-0.8, 0.83, 5.5, 6.9, 7.9], "optB88-vdW": [-0.82, 0.78, 6.1, 7.3, 8.2], "RPBE": [-0.88, 0.81, 5.7, 7.1, 8.0], "bonds_at_the_saddle": "C–H 1.72 Å", "log10_prefactor": 14.2}], "CO*": [{"step": "CO* → C* + O*", "rev-vdW-DF2": [-1.32, 0.71, 5.7, 7.0, 7.9], "r²SCAN+rVV10": [-1.44, 0.67, 6.1, 7.4, 8.2], "optB88-vdW": [-1.43, 0.67, 6.2, 7.4, 8.3], "RPBE": [-1.41, 0.77, 5.1, 6.5, 7.5], "bonds_at_the_saddle": "C–O 2.11 Å", "log10_prefactor": 13.3}, {"step": "CO* → CO(g)", "values": "as above"}]}, "the_precursor_alone": {"about": "One dose and purge of the precursor on the clean face at 400 °C, in rev-vdW-DF2's simulation.", "gases_given_off_less_taken_up_per_nm2": {"CO(g)": 14, "TaCp(CO)4(g)": -3.6, "H2(g)": 2.3, "CO2(g)": 0.051}, "left_on_each_nm2": {"Ta(cyclo[CCHCHCHCH])*": 3.2, "CHCC*": 0.63, "C2*": 0.19, "O*": 0.19, "H*": 0.054}, "one_of_its_routes": "TaCp(CO)4(g) → Ta(cyclo[CCHCHCHCH])* + 4 CO(g) + 1/2 H2(g)", "steps": [{"step": "TaCp(CO)4(g) → TaCp(CO)4*", "values": "as above"}, {"step": "TaCp(CO)4* → Ta(CO)4* + (Cp)*", "values": "as above"}, {"step": "Ta(CO)4* → Ta(CO)3* + CO*", "rev-vdW-DF2": [-0.62, 0.35, 8.8, 9.4, 9.8], "r²SCAN+rVV10": [-0.73, 0.4, 8.2, 8.9, 9.4], "optB88-vdW": [-0.55, 0.37, 8.6, 9.2, 9.7], "RPBE": [-0.18, 0.48, 7.4, 8.2, 8.8], "bonds_at_the_saddle": "Ta–C 2.67 Å", "log10_prefactor": 12.5}, {"step": "Ta(CO)3* → Ta(CO)2* + CO*", "rev-vdW-DF2": [-0.09, 0.35, 8.7, 9.4, 9.8], "r²SCAN+rVV10": [-0.18, 0.39, 8.3, 9.0, 9.5], "optB88-vdW": [-0.05, 0.36, 8.7, 9.3, 9.8], "RPBE": [0.33, 0.44, 7.7, 8.5, 9.1], "bonds_at_the_saddle": "Ta–C 2.97 Å", "log10_prefactor": 12.4}, {"step": "Ta(CO)2* + (Cp)* → TaCp(CO)2*", "rev-vdW-DF2": [0.0, 1.12, 1.8, 4.0, 5.5], "r²SCAN+rVV10": [0.16, 1.34, -0.5, 2.0, 3.8], "optB88-vdW": [-0.1, 0.97, 3.4, 5.3, 6.6], "RPBE": [-0.74, 0.58, 7.6, 8.7, 9.5], "bonds_at_the_saddle": "Ta–C 2.64 Å", "log10_prefactor": 13.8}, {"step": "TaCp(CO)2* → TaCp(CO)* + CO*", "values": "as above"}, {"step": "TaCp(CO)* → Ta(Cp)* + CO*", "rev-vdW-DF2": [1.08, 1.4, -1.1, 1.5, 3.3], "r²SCAN+rVV10": [1.14, 1.56, -2.8, 0.1, 2.1], "optB88-vdW": [1.09, 1.36, -0.6, 1.9, 3.6], "RPBE": [1.13, 1.26, 0.4, 2.7, 4.3], "bonds_at_the_saddle": "Ta–O 2.86 Å", "log10_prefactor": 13.8}, {"step": "Ta(Cp)* → Ta(cyclo[CCHCHCHCH])* + H*", "values": "as above"}, {"step": "CO* → CO(g)", "times": "4", "values": "as above"}, {"step": "2 H* → H2(g)", "times": "1/2", "values": "as above"}]}, "by_thermodynamics": {"about": "Each reactant's most favourable overall reaction by itself or with the film, whatever its rate, among the calculated solids and this network's gases, by rev-vdW-DF2's free energy at 300 °C.", "TaCp(CO)4": {"reaction": "18/5 TaN(s) + TaCp(CO)4(g) → 4/5 Ta2O5(s) + 3/5 Ta5N6(s) + 31/4 C(s) + 5/4 CH4(g)", "electronic energy, and free energy at 200, 300 and 400 °C with each gas at 1 bar, in eV": {"rev-vdW-DF2": [-11.16, -10.56, -10.43, -10.29], "r²SCAN+rVV10": [-12.06, -11.46, -11.33, -11.19], "optB88-vdW": [-11.65, -11.06, -10.92, -10.78], "RPBE": [-8.69, -8.1, -7.96, -7.82]}, "agreement": "The functionals agree on the sign at 300 °C, where they differ by up to 3.37 eV, or 33% of its mean size."}, "NH3": {"reaction": "5 TaN(s) + NH3(g) → Ta5N6(s) + 3/2 H2(g)", "electronic energy, and free energy at 200, 300 and 400 °C with each gas at 1 bar, in eV": {"rev-vdW-DF2": [-0.01, -0.57, -0.62, -0.67], "r²SCAN+rVV10": [0.12, -0.44, -0.49, -0.54], "optB88-vdW": [-0.15, -0.71, -0.76, -0.81], "RPBE": [0.42, -0.15, -0.19, -0.25]}, "agreement": "The functionals agree on the sign at 300 °C, where they differ by up to 0.57 eV, or 111% of its mean size."}}, "decomposition_in_the_gas": {"method": "Single points in Gaussian bases in our DFT code, on PBE0-D3(BJ) structures, for the single steps that a search with the learned potential OrbMol-v2 found likeliest. Saddles have transition-state theory's rates, and bonds that break without one a ceiling, from rejoining at every collision. The rates are for 10 Pa of the vapour in 100 Pa of N2, and are forward ones alone, so less is lost where the products rejoin. Surfaces, chains and routes of several steps aren't counted, and can be far faster. Against 5 measured rates of silanes' and aluminium alkyls' eliminations at high pressure, the rates were off by a mean factor of 18.1 in ωB97M-V, 19.8 in PBE0-D3(BJ) and 86.0 in r²SCAN-D4. As free-energy barriers, in ωB97M-V, 8 differences between them of over 0.2 eV (0.68 on average) were 29% off, and 100% had the right sign. So ωB97M-V missed our pass mark (tenfold, with differences under 50% off and 85% right in sign). No transition metal's rate was checked, nor the slowing at low pressure. These rates aren't in the simulation.", "TaCp(CO)4": {"fastest_at_400_°C": "TaCp(CO)4 → TaCp(CO)3 + CO", "doubts": ["Some of these results are doubtful; see the notes after them."], "log10 of a ceiling on the calculated channels' forward rate per second at 200, 300 and 400 °C": {"ωB97M-V": [-0.8, 2.6, 4.9], "PBE0-D3(BJ)": [-5.3, -1.1, 1.8], "r²SCAN-D4": [-6.6, -2.2, 0.9], "ωB97M(2)": [-4.7, -0.6, 2.2], "CCSD(T)": [-3.4, 0.5, 3.1]}, "notes_on_the_results": {"doubts": ["The fastest channel, TaCp(CO)4 → TaCp(CO)3 + CO, needs a change of spin, so its real rate may be lower by many powers of ten."]}}, "NH3": {"fastest_at_400_°C": "NH3 → NH2 + H", "log10 of a ceiling on the calculated channels' forward rate per second at 200, 300 and 400 °C": {"ωB97M-V": [-38.2, -29.6, -23.6], "PBE0-D3(BJ)": [-36.8, -28.6, -22.7], "r²SCAN-D4": [-36.3, -28.1, -22.3], "ωB97M(2)": [-38.4, -29.8, -23.8], "CCSD(T)": [-37.9, -29.4, -23.5]}}}}, "simulated_growth": {"about": "Simulated every 25 °C. Growth is the metal's atoms a nm² in the last cycle, and counts from 0.15. It's unlimited, as in chemical vapour deposition, if it's over 30 or if a dose of the precursor by itself still deposits over a quarter as much after 200 to 1,900 s of it, on the shared steps, which lack any traps or routes that this cycle's add. That deposit may then still be changing, by tenfold or more. What one reactant deposits otherwise is named at about that share, and etching is a net loss of the metal. Such rates assume an endless supply of gas. Self-limited growth needn't be saturated, since the cycle may clear the residues that stop a reactant by itself. A window is where growth is self-limited, the metal's share of the deposit is within 9 at.% of the film's, the precursor doesn't go on depositing with its residues, and no foreign solid is named. One is named only if it's favoured at the end of every dose (in unlimited growth, of the precursor's), among the elements and the incomplete set of compounds, nearly all binary, that were calculated. The face also has to hold over one atom a nm² of each of its foreign elements, even if only in whole ligands, so a solid may be favoured within a window too. Of several, the one that gains most for each of its atoms is named, though another may be more stable. All four functionals put every checked deposition from a halide, a carbonyl or RuO4 too far uphill, by about half of its enthalpy's mean size, so a lack of growth, or etching, may be false even where they agree.", "doubt": "On a nitride the model has only some of the states through which a real cycle may run, and the metal has to lose its halogens and organic ligands before it joins the film. That can decide the outcome, so a lack of growth may be false. As the precursor lands, a ligand already lets go of much of its hold on the metal, so its binding includes that, and its first barriers aren't those of the whole molecule. Whether a search finds such a form is partly chance, and can make similar precursors' binding differ by over 2 eV. The precursor's carbon has no sink in the model's main runs, so any that stays shuts the face, and limits the growth by assumption. A lack of deposition by the precursor alone, or a window's upper end, is therefore no sign that it's stable. In the other limit, if its carbon can also become graphite with no barrier, which may be too easy, the precursor alone first goes on depositing at 600 °C in rev-vdW-DF2. Only bare C atoms and chains become graphite, so any other fragments can jam the face, and delay that by over 100 K. In rev-vdW-DF2 at 375 to 400 °C a dose converts or removes nearly all of the main solid in the one layer within reach, so with a deeper reach it might go on.", "rev-vdW-DF2": {"outcomes": {"50 to 250 °C": "no growth of TaN, with solid C favoured", "275 to 350 °C": "no growth of TaN", "375 to 450 °C": "no growth of TaN; a dose converts or removes nearly all of the main solid within reach, so the amounts may depend on that assumed depth", "475 °C": "no growth of TaN, with solid C favoured; a dose converts or removes nearly all of the main solid within reach, so the amounts may depend on that assumed depth", "500 to 525 °C": "self-limited growth, with solid C favoured; a dose converts or removes nearly all of the main solid within reach, so the amounts may depend on that assumed depth", "550 °C": "no growth of TaN, with solid C favoured; a dose converts or removes nearly all of the main solid within reach, so the amounts may depend on that assumed depth", "575 to 600 °C": "self-limited growth, with solid C favoured; a dose converts or removes nearly all of the main solid within reach, so the amounts may depend on that assumed depth", "625 to 650 °C": "self-limited growth; a dose converts or removes nearly all of the main solid within reach, so the amounts may depend on that assumed depth"}, "°C": [100, 150, 200, 250, 300, 350, 400], "Ta in a cycle": [0, 0, 0, 0, 0, 0, 0], "N in a cycle": [0, 0, 0, 0, 0, 0, 0], "Ta from the precursor alone, with no sink for its carbon": [0, 0, 0, 0, 0, 0, 0], "Ta from the precursor alone, if its residues can form solids, and its carbon graphite, with no barrier": [0, 0, 0, 0, 0.0087, 0, 0], "C left in broken ligands by its first dose": [0.2, 1.2, 2.3, 2.4, 3.3, 13, 18], "at_400_°C_where_the_cycles_give_no_growth": {"left_on_each_nm2": {"Ta(cyclo[CCHCHCHCH])*": 4.0, "N*": 3.6, "H*": 0.068, "TaCpN*": 0.053}, "most_limiting_step": "Ta(cyclo[CCHCHCHCH])* → Ta* + cyclo[CCHCHCHCH]*, in the dose and purge of NH3. Its barrier on the bare face is 2.51 eV. Made ten times faster both ways, it raises the growth a few cycles later from 0.00093 to 0.0088, the most of 35 tried that pile up no residue. Over the last 20 of 200 more cycles the mean growth is 0.0096 with that haste, and 0.00093 without. It makes a bare adatom, which real growth may not need."}}, "r²SCAN+rVV10": {"outcomes": {"50 to 125 °C": "no growth of TaN, with solid C favoured", "150 °C": "no growth of TaN", "175 to 250 °C": "no growth of TaN, with solid C favoured", "275 to 425 °C": "no growth of TaN", "450 to 525 °C": "no growth of TaN; a dose converts or removes nearly all of the main solid within reach, so the amounts may depend on that assumed depth", "550 to 575 °C": "self-limited growth; a dose converts or removes nearly all of the main solid within reach, so the amounts may depend on that assumed depth", "600 to 650 °C": "self-limited growth, with solid C favoured; a dose converts or removes nearly all of the main solid within reach, so the amounts may depend on that assumed depth"}, "°C": [100, 150, 200, 250, 300, 350, 400], "Ta in a cycle": [0, 0, 0, 0, 0, 0, 0], "N in a cycle": [0.019, 0, 0, 0, 0, 0, 0], "Ta from the precursor alone, with no sink for its carbon": [0, 0, 0, 0, 0, 0, 0], "Ta from the precursor alone, if its residues can form solids, and its carbon graphite, with no barrier": [0, 0, 0, 0, 0, 0, 0], "C left in broken ligands by its first dose": [0.32, 1.4, 2.6, 2.8, 2.3, 6.4, 16], "at_400_°C_where_the_cycles_give_no_growth": {"left_on_each_nm2": {"N*": 3.6, "Ta(cyclo[CCHCHCHCH])*": 3.5, "H*": 0.79, "TaCpN*": 0.43}, "most_limiting_step": "The face is still slowly filling with C, of which the doses remove less than they bring."}}, "optB88-vdW": {"outcomes": {"50 to 275 °C": "no growth of TaN, with solid C favoured", "300 to 400 °C": "no growth of TaN", "425 to 450 °C": "no growth of TaN; a dose converts or removes nearly all of the main solid within reach, so the amounts may depend on that assumed depth", "475 to 500 °C": "self-limited growth, with solid C favoured; a dose converts or removes nearly all of the main solid within reach, so the amounts may depend on that assumed depth", "525 to 600 °C": "no growth of TaN, with solid C favoured; a dose converts or removes nearly all of the main solid within reach, so the amounts may depend on that assumed depth", "625 to 650 °C": "self-limited growth; a dose converts or removes nearly all of the main solid within reach, so the amounts may depend on that assumed depth"}, "°C": [100, 150, 200, 250, 300, 350, 400], "Ta in a cycle": [0, 0, 0, 0, 0, 0, 0.0053], "N in a cycle": [0, 0, 0, 0, 0, 0, 0.0078], "Ta from the precursor alone, with no sink for its carbon": [0, 0, 0, 0, 0, 0, 0], "Ta from the precursor alone, if its residues can form solids, and its carbon graphite, with no barrier": [0, 0, 0, 0, 0, 0, 0], "still_changing_in_the_last_cycle": "75 °C", "C left in broken ligands by its first dose": [0.45, 1.4, 2.0, 2.2, 6.6, 18, 20], "at_400_°C_where_the_cycles_give_no_growth": {"left_on_each_nm2": {"N*": 3.6, "Ta(cyclo[CCHCHCHCH])*": 3.5, "TaCpN*": 0.39, "O*": 0.07}, "most_limiting_step": "Ta(cyclo[CCHCHCHCH])* → Ta* + cyclo[CCHCHCHCH]*, in the dose and purge of NH3. Its barrier on the bare face is 2.40 eV. Made ten times faster both ways, it raises the growth a few cycles later from 0.0053 to 0.042, the most of 37 tried that pile up no residue. Over the last 20 of 200 more cycles the mean growth is 0.029 with that haste, and 0.0054 without. It makes a bare adatom, which real growth may not need."}}, "RPBE": {"outcomes": {"50 to 500 °C": "no growth of TaN, with solid C favoured", "525 °C": "no growth of TaN", "550 to 650 °C": "no growth of TaN; a dose converts or removes nearly all of the main solid within reach, so the amounts may depend on that assumed depth"}, "°C": [100, 150, 200, 250, 300, 350, 400], "Ta in a cycle": [0, 0, 0, 0, 0, 0, 0], "N in a cycle": [0, 0.0081, 0, 0, 0, 0, 0], "Ta from the precursor alone, with no sink for its carbon": [0, 0, 0, 0, 0, 0, 0], "Ta from the precursor alone, if its residues can form solids, and its carbon graphite, with no barrier": [0, 0, 0, 0, 0, 0, 0], "C left in broken ligands by its first dose": [0.47, 1.4, 4.5, 7.9, 9.7, 9.6], "at_400_°C_where_the_cycles_give_no_growth": {"left_on_each_nm2": {"N*": 3.6, "TaCpN*": 1.8, "C2*": 0.94, "CHCC*": 0.31}, "most_limiting_step": "The face is still slowly filling with C, of which the doses remove less than they bring."}}, "rev-vdW-DF2, if every adsorbate crowds every other": {"50 to 275 °C": "no growth of TaN, with solid C favoured", "300 °C": "no growth of TaN", "325 to 375 °C": "no growth of TaN, with solid C favoured", "400 to 475 °C": "no growth of TaN, with solid TaC favoured", "500 to 650 °C": "no growth of TaN"}}, "one_simulated_cycle": {"about": "Cycle 11 of rev-vdW-DF2's simulation at 500 °C, on each nm². Only the largest amounts are given.", "doses": [{"dose": "TaCp(CO)4", "gases_given_off_less_taken_up": {"CO(g)": 1.0, "H2(g)": 0.31, "TaCp(CO)4(g)": -0.25, "N2(g)": 0.036}, "left_after_its_purge": {"Ta(cyclo[CCHCHCHCH])*": 3.8, "N*": 3.3, "CHCC*": 0.18, "C2*": 0.18}, "change_in_solids": {"TaN(s)": 0.13}}, {"dose": "NH3", "gases_given_off_less_taken_up": {"H2(g)": 410000, "NH3(g)": -270000, "N2(g)": 140000, "CH3CCH(g)": 0.19, "C2H2(g)": 0.19, "CpH(g)": 0.06}, "left_after_its_purge": {"Ta(cyclo[CCHCHCHCH])*": 3.7, "N*": 3.5, "CHCC*": 0.058, "C2*": 0.057}, "change_in_solids": {"TaN(s)": 0.1}}]}, "simulated_window_up_to_400_°C": {"rev-vdW-DF2": "none", "r²SCAN+rVV10": "none", "optB88-vdW": "none", "RPBE": "none", "agreement": "No functional has one.", "rev-vdW-DF2, if every adsorbate crowds every other": "none"}}